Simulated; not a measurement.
{"formula": "RbBe2(BO3)F2", "space_group": "R-3c", "property": "band gap under pressure", "method": {"name": "r²SCAN, from cells of slightly less and more volume with the shape and atoms relaxed, at 0 K", "program": "dft", "known_error": "In our tests of r²SCAN on nine mostly stiff crystals without moments, the gap's dE/d ln V was on average 1.0 eV from the measured one and its dE/dP 7 meV per GPa, though a soft crystal's error per GPa can be many times that."}, "notes": ["The remaining notes are on the crystal's structure and ground state.", "The gap in r²SCAN is typically 20 to 30% too narrow, by our tests."], "values": {"gap_slope_with_pressure_meV_per_GPa": 180, "gap_slope_with_log_volume_eV": -6.11, "least_direct_gap_slope_with_log_volume_eV": -6.11, "hydrostatic_bulk_modulus_GPa": 33.9}, "structure": {"cell": {"a": 4.442, "c": 39.535}, "sites": [["Rb", "6b", 0, 0, 0], ["Be", "12c", 0, 0, 0.0976], ["B", "6a", 0, 0, 0.25], ["O", "18e", 0.3087, 0, 0.25], ["F", "12c", 0, 0, 0.1362]], "relaxed_in": "r²SCAN", "starting_structure": "a calculated one from the Open Quantum Materials Database"}, "ground_state": {"method": "r²SCAN", "program": "dft", "energy_above_hull_meV_per_atom": 0, "band_gap_eV": 6.74, "magnetic_order": "none"}, "notes_on_the_results": {"notes": ["With 2% less and more volume (steps of 0.02 in ln V), and the shape and atoms relaxed, the pressure changes by +0.68 and −0.67 GPa, which is a bulk modulus of 33.9 GPa. Each 1% of volume changes a by 0.05% and c by 0.90%.", "The r²SCAN gap changes by +122 meV when squeezed and by −122 meV when stretched, so dE/d ln V is −6.11 eV and dE/dP is 180.4 meV per GPa.", "The gap stays direct, so the least direct gap has nearly the same slope."]}, "run_times": {"this_property": ["r²SCAN relaxation in a fixed cell, 5 runs (18 atoms, 196 k-points): from 7 s (2 steps) to 11 s (4 steps) on 16 vCPUs (AMD EPYC), summing to 45 s.", "r²SCAN single point with band energies, 3 runs (18 atoms, 49 k-points, bands at 25 k-points): 8 to 10 s each on 4 vCPUs (AMD EPYC), summing to 27 s.", "Together these used 14 vCPU-minutes."]}}